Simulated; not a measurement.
{"material": "amorphous Dy₀.₇Si₀.₃O₁.₆₅ on 4H-SiC", "family": "amorphous insulators on GaN and silicon carbide", "design": {"channel": "4H-SiC", "host": "Dy", "guest": "Si", "share": 0.3, "nitrogen": 0}, "what": "band alignment of amorphous Dy₀.₇Si₀.₃O₁.₆₅ on 4H-SiC(0001)", "method": "The line-up is the mean of 10 stacks in r²SCAN, and the insulator's edges are the median of 6 vibrating cells in dielectric-dependent PBE0. All were quenched with the learned potential PET-MAD. The channel's edges are HSE06's, with spin–orbit coupling. The code is our DFT code, but for the channel's lattice and spin–orbit shift and the permittivity, which are VASP's. The interfaces are abrupt, with no interlayer. A stack has a gap if r²SCAN gives it over 0.3 eV at its one k-point. The others are averaged in, and the barriers are unsound if they are the majority. The optical permittivity is from r²SCAN in VASP.", "check_against_measurements": {"summary": "Barriers for holes were compared with 18 photoemission values from three groups, mostly of simple oxides on GaN. A change of insulator within one group's values was 0.63 eV off, against 1.03 eV for predicting no change, but among the metal oxides alone it was hardly better than predicting no change. Barriers for electrons failed the same check (1.6 eV off, no better than no change), and oxynitrides, the interface's own dipole and the other properties are unchecked.", "properties": {"barrier for holes": {"bar": "missed, with an error in a change of 0.63 eV, where 0.5 was allowed and predicting no change gives 1.03", "least_change_taken_as_resolved": "0.65 eV"}}, "failed": {"barrier for electrons": "an error in a change of 1.63 eV, against a bar of 0.50 and 1.60 for predicting no change"}}, "known_limit": "Against 12 measured cases on GaN and SiC, ten of this method's conduction edges were within about 0.8 eV, as often high as low. MgO's was about 3 eV too low, and that of an oxide of Al and Ti 1.5 eV too high. So a change in the barrier for electrons between insulators was no better than predicting none. Where our DFT code holds a lanthanide's 4f shell in the core, it uses pslibrary's PAW files with an added f projector. That projector was set by agreement with VASP, so a repeat in VASP isn't wholly independent.", "caveats": ["The learned potential treated Dy as Y. DFT has Dy with its 4f shell in the core, so the edges leave out any 4f levels.", "By our own rule, a cell is partly crystallised if its cations' strongest Bragg peak is over half a perfect crystal's. Glassy ones have 0.15 to 0.4 of it, and some lie between.", "The hybrid's gaps of these glasses can miss those of real films by about 2 eV either way. Silica's is 9.9 eV against a measured 8.9 (Afanas'ev and Stesmans, 2000), and MgO's barriers on GaN are 2.3 eV for holes and 0.1 for electrons, against a measured 1.2 and 2.8 (Supardan and colleagues, 2019)."], "percent_of_stacks_with_a_gap": 100.0, "channel_gap_ev": 3.137, "values": {"electron_barrier_ev": 0.972, "hole_barrier_ev": 2.396, "insulator_gap_ev": 6.506, "density_g_cm3": 6.692, "optical_permittivity": 3.34}, "standard_errors_of_sampling": {"electron_barrier_ev": 0.147, "hole_barrier_ev": 0.15, "insulator_gap_ev": 0.072, "density_g_cm3": 0.046, "optical_permittivity": 0.014}, "partly_crystallised_but_counted_with_the_rest": {"stacks": "0 of 10", "cells_of_the_glass": "0 of 6"}, "definitions": "The barrier for holes is the channel's valence edge less the insulator's, and that for electrons is the insulator's conduction edge less the channel's. By our own rule, the glass's valence edge passes over one filled level for every 20 anions, which in oxides usually puts it 0.2 to 0.7 eV under the highest, and with nitrogen can put it further. Its conduction edge passes over up to as many empty levels that are spread over fewer than ten atoms.", "run_times": ["r²SCAN and HSE06 on the channel's crystal in our DFT code (8 atoms): 8 s on 16 vCPUs (Intel Xeon).", "melt, quench and vibrations of the glass with PET-MAD, 6 runs (106 atoms): 1,782 to 1,989 s each on 4 vCPUs (AMD EPYC).", "r²SCAN relaxation of the glass in our DFT code, 6 runs (106 atoms): 130 to 614 s each on 16 vCPUs (AMD EPYC, Intel Xeon).", "levels of the glass in our DFT code, once with HSE06 and twice with dielectric-dependent PBE0, 6 runs (106 atoms): 234 to 644 s each on 16 vCPUs (AMD EPYC, Intel Xeon).", "melt and quench of the insulator on the channel with PET-MAD, 10 runs (278 atoms): 662 to 10,137 s each on 16 vCPUs (AMD EPYC, Intel Xeon).", "r²SCAN relaxation of the stack in our DFT code, 10 runs (374 atoms): 207 to 445 s each on 16 vCPUs (AMD EPYC, Intel Xeon)."]}